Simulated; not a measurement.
{"defect": "a vacancy of Si", "passivant": "H", "place": "0.7 Å into the 4H-SiC from interface 1, the Si face, (0001), of 4H-SiC under SiO₂", "stack": "SiO₂ on the polar faces of 4H-SiC", "series": ["H at one Si vacancy (at Si177, a vacancy of Si) in a stack of SiO₂ on the polar faces of 4H-SiC, by the number of passivating atoms"], "model": "The clean cell has 282 atoms and is 11.1 × 11.1 Å in the plane. It repeats 15 Å of 4H-SiC and 11 Å of amorphous SiO₂, with no vacuum. In the plane the 4H-SiC has r²SCAN's lattice constant (a = 3.078 Å). The film is one small, fully bonded network of about 2.2 g/cm³, which stands in for the glass. Interface 1 has 11 Si–O bonds to the film, with one C adatom on three Si. Interface 2 has eight C–Si and three C–O bonds to the film. The cell is one of 48 networks that were annealed by switching bonds under a model of springs, with eight H atoms on chosen sorts of site. The learned potential PET-MAD relaxed the lowest, and r²SCAN chose among eight for a low energy, a clean gap, a small field in the channel and a usual density. The cell was aged until 47 anneals and pushes with PET-MAD proposed nothing that r²SCAN put 0.01 eV lower. r²SCAN then relaxed its atoms and its period. A real interface has many local structures, and this is only one.", "method": "Plane-wave PAW DFT in our DFT code, with waves that fade out about a cutoff of 510 eV and end at 561, the one k-point (¼, ¼, ¼) and 0.01 eV of Gaussian smearing. The meta-GGA r²SCAN and the screened hybrid HSE06 each relaxed all the atoms, at a fixed lattice. The learned potential PET-MAD, which knows no charge, relaxed 82 starts of the bare defect and 44 with the passivant, and proposed their forms. Rough neutral single points, and then the relaxed states' orbitals, suggested which charges could be stable with the Fermi level between about -1.6 and 4.7 eV on HSE06's scale below. No charge past ±4 was tried, nor past ±2 in a cell that differs from the clean one only by an O atom or an added H. r²SCAN relaxed the likeliest forms, and any that were built by rule, with the charge +4, +3, +2, +1, 0, −1, −2, −3 or −4 when bare and +3, +2, +1, 0, −1, −2 or −3 with the passivant. In each charge that the bare defect or the passivated one held, it also relaxed any new form among the lowest two that another learned potential found from those forms and 32 or more distortions. For the bare and the passivated defect that search had two rounds, whose starts and forms are counted together, repeats included. The second had more and other distortions, and handed up to twice as many forms to r²SCAN. Since the first binding energies suggested that the two cells had settled differently, each was then also started from the other's stable states, with the passivant taken out or put in as ions. HSE06 relaxed the lowest of them, and further starts. Each charge's lowest state was then solved again with a free spin and a search for lower electronic states. A charge counts only if it stays at the defect, and its periodic images are removed by this study's own solution of Komsa and Pasquarello's model for layered dielectrics. The single points are only of the charges that HSE06 holds. So small a cell can't show a shallow level. A layer's band edges are calculated apart, in the same functional on a k-mesh, and lined up by the potential at its inner atoms. They are the bulk material's, and lack a thin layer's confinement, though a monolayer's are those of the lone sheet. A crystal's have r²SCAN's shift from spin–orbit coupling, which nothing else has, and a glass's lie in the tails of its bands. No energy has vibrations or temperature.", "known_errors": "Against 10 measured activation energies of H₂'s reaction with dangling bonds and of the H's loss, with zero-point terms, HSE06 was 0.35 eV off on average (16% of their size). That missed our marks, but beat predicting no change between like cases. The others' mean misses were: HISS 0.36 eV (17%), r²SCAN 0.39 eV (18%). At the Si and Ge of a channel, its barriers counted from H₂ in the gas were on average 0.33 eV too low (21%), and its energies to free an H atom 0.48 eV too high (18%). Some of the measured barriers count from H₂ dissolved in the oxide, which could move that first error by 0.1 eV (6%) either way. Those are all in Si, SiGe, SiC or SiO₂, and no other material's, passivant's or step's energy was checked. r²SCAN's anharmonic X–H stretches were on average 2.6% from 12 measured ones, some of them on free surfaces. That failed our check, as it did no better between like cases than predicting no change. Against 10 measured levels of dangling bonds at Si and SiC under SiO₂, HSE06 was 0.58 eV off on average (28% of the gap). That failed our check, as it did no better between like cases than predicting no change. On Si its +1/0 levels were on average 0.31 eV too low (28%), and its 0/−1 levels 0.13 eV too high (12%). On SiC those of a C adatom over a second-layer C, which may not be the measured centre, were 2.01 eV too high (62%). On the hollow site, which was tried afterwards, its +1/0 level was 0.43 eV too low (13%), and its 0/−1 level 0.92 eV too high (28%). Against 46 measured levels of main-group defects in bulk crystals, placed in the middle of such stacks' channels, HSE06 gave a value for 43, and was 0.13 eV off on average (7% of the gap). That missed our marks, but beat predicting no change between like cases. Against 24 measured levels of transition metals placed likewise, HSE06 was 0.18 eV off on average (13% of the gap). That passed our check. Against 9 measured levels in insulators, which are less surely assigned, HSE06 gave a value for 7, and was 0.54 eV off on average (8% of the insulator's calculated gap), mostly too low. That missed our marks, but beat predicting no change between like cases. Against 36 measured valence offsets at insulators, HSE06 was 0.73 eV off on average (36% of their size), mostly too low. That missed our marks, but beat predicting no change between like cases. HSE06's isotropic hyperfine couplings were a median of 22% from 9 measured ones. That missed our marks, but beat predicting no change between like cases. This stack's HSE06 barrier for holes from 4H-SiC into amorphous SiO₂, at its (0001) face, is 0.64 eV (23%) under the median of 4 laboratories' measurements, which span 1.1 eV. This stack's HSE06 barrier for electrons from the valence edge of 4H-SiC into amorphous SiO₂, at its (0001) face, is 0.72 eV (12%) under one laboratory's measurement. A 4×4 k-mesh moved r²SCAN's formation energies of seven defects by up to 0.03 eV (about 1%) in a stack on Si that is 12 Å wide, and a Si vacancy's by 0.18 eV (about 5%) in one of 11 Å. The search for forms had one round unless the method says two, and it can miss a lower one, above all in a glass. After one round, a harder search put some charge over 0.1 eV lower in r²SCAN in 18 of 70 random defects, by 0.55 eV on average (19% of those formation energies) and up to 1.3. After two, a third round did so in 8 of 50 others, by 0.47 eV on average (23% of those formation energies) and up to 1.0. A state with fewer than two unpaired electrons had our DFT code's light search for lower electronic states, and its standard one lowered none of 180 such states. In 139 defects, VASP's r²SCAN levels on the same structures differed by 0.02 eV on average (0.8% of the first layer's HSE06 gap). In 73 cases drawn at random, a wider search from another seed found a passivated form over 0.1 eV lower in r²SCAN for 21, by up to 3.44 eV (74% of its binding energy). In 69 cases, VASP's r²SCAN binding energy on the same structures differed by 0.03 eV on average (0.5%).", "notes": ["In HSE06's charge +3 the passivant has left the defect's own atoms, and bonds to O190.", "In HSE06's charge +2 the passivant has left the defect's own atoms, and bonds to O190.", "The lone interstitial: In HSE06's charge +1 it brings the new bonds Si87–H283 and C102–H283. In HSE06's charge −1 it brings the new bonds Si76–H283, Si81–H283, Si87–H283 and Si116–H283.", "Bare: In HSE06's charge +2, +1 and 0 a neighbouring C has moved into the vacant site and left its own, which makes another defect. So a level between such a charge and another joins two different defects.", "Bare: In HSE06 these atoms have left their sites in the clean stack, by up to 3.3 Å: in charge +2, O277; in charge +1 and 0, O222; in charge −1, Si173. The energies and levels of such a charge include that rearrangement.", "Bare: In HSE06's charge −1 the defect's rebonding has left C155 short of a bond, about 5 Å away and 1.4 Å into the 4H-SiC from interface 1, the Si face, (0001), of 4H-SiC under SiO₂. In charge −1 an unpaired electron is centred there. In HSE06's charge −1 the defect's rebonding has left C158 short of a bond, about 4 Å away and 1.5 Å into the 4H-SiC from interface 1, the Si face, (0001), of 4H-SiC under SiO₂. In charge −1 an unpaired electron is centred there. A carrier on such an atom counts as staying at the defect, but the place given and the model of the images don't follow it there. ", "Bare: HSE06's charge −1 has opposed spins, and is a broken-symmetry state.", "Bare: At a level outside the gap of 4H-SiC, one of the two charges would in time give its carrier to those bands. It stays at the defect here, since this thin cell's gap is wider or its own atoms hold it.", "With the passivant: In HSE06's charge +3 and +2 a neighbouring C has moved into the vacant site and left its own, which makes another defect. So a level between such a charge and another joins two different defects.", "With the passivant: In HSE06 these atoms have left their sites in the clean stack, by up to 2.9 Å: in charge +3 and +2, O277; in charge +1 and 0, O222. The energies and levels of such a charge include that rearrangement.", "With the passivant: In charge +3 it lies 1.6 Å into the amorphous SiO₂ from interface 1, the Si face, (0001), of 4H-SiC under SiO₂.", "With the passivant: In charge +2 it lies 1.6 Å into the amorphous SiO₂ from interface 1, the Si face, (0001), of 4H-SiC under SiO₂.", "With the passivant: HSE06's charge +1 has opposed spins, and is a broken-symmetry state.", "With the passivant: HSE06's charge −1 has opposed spins, and is a broken-symmetry state."], "conventions": "Edges, levels and orbitals count from each functional's own valence edge of 4H-SiC, where that layer comes nearest to the bare defect, though a lone interstitial inside that layer counts from the edge at its own place. A built-in field makes that edge vary with depth, which moves any energy that changes the charge. A binding energy is what it takes to remove the passivant, and a reaction energy is negative where passivation gives energy off. An energy at an edge or at mid-gap has the Fermi level there in 4H-SiC, and each defect in its lowest held charge. Atoms keep their numbers in the clean stack, added ones follow those, and z runs across the layers. Each near atom is at its periodic image nearest the defect, so a bond may cross the cell's edge. An IAO charge is an atom's charge in our DFT code's intrinsic atomic orbitals.", "band_edges_eV": {"HSE06": {"4H-SiC": {"valence": 0.0, "conduction": 3.13}, "amorphous SiO₂": {"valence": -2.18, "conduction": 5.3}}, "HISS": {"4H-SiC": {"valence": 0.0, "conduction": 3.67}, "amorphous SiO₂": {"valence": -2.55, "conduction": 5.99}}, "TASK": {"4H-SiC": {"valence": 0.0, "conduction": 2.96}, "amorphous SiO₂": {"valence": -2.02, "conduction": 6.48}}, "r²SCAN": {"4H-SiC": {"valence": 0.0, "conduction": 2.6}, "amorphous SiO₂": {"valence": -1.76, "conduction": 4.6}}, "G₀W₀ from HSE06, in the bulk crystal, on HSE06's scale, with no like correction to the defect's levels": {"known_error": "G₀W₀'s edges aren't shown to be better than the hybrids'. It has no vertex terms or vibrations, its gap of Si is 1.41 eV, or 26% over the 1.12 measured at room temperature, and a start from r²SCAN made seven crystals' gaps 6 to 15% narrower.", "4H-SiC": {"valence": -0.68, "conduction": 3.01}}}, "binding_energy_eV": {"against a free H atom": {"with both in charge +2": {"HSE06": 1.81, "HISS": 1.91, "r²SCAN": 1.8}, "with both in charge +1": {"HSE06": 1.75, "HISS": 2.01, "r²SCAN": 1.88}, "with both in charge 0": {"HSE06": 3.4, "HISS": 3.78, "r²SCAN": 3.44}, "with both in charge −1": {"HSE06": 4.14, "HISS": 4.19, "r²SCAN": 4.04}, "with both in charge −2": {"HSE06": 4.32, "HISS": 4.43, "r²SCAN": 4.24}, "with both in charge −3": {"HSE06": 4.47, "HISS": 4.52, "r²SCAN": 4.36}, "at the valence edge": {"HSE06": 2.95, "HISS": 3.21, "r²SCAN": 2.54}, "at mid-gap": {"HSE06": 2.74, "HISS": 2.92, "r²SCAN": 3.19}, "at the conduction edge": {"HSE06": 4.47, "HISS": 4.52, "r²SCAN": 4.36}}, "against interstitial H, as found at one place 7.0 Å into the 4H-SiC": {"at mid-gap, where HSE06 gives that the charge +1": {"HSE06": 2.63, "r²SCAN": 3.15}, "at the conduction edge, where HSE06 gives that the charge −1": {"HSE06": 3.25, "r²SCAN": 3.2}}}, "reaction_energy_at_mid-gap_eV": {"exchanging atoms with H₂ molecules": {"HSE06": -0.48, "HISS": -0.66}}, "effect on the gap of 4H-SiC": {"bare, it has a deep level in the gap; with the passivant, it has a deep level in the gap": ["HSE06", "HISS", "TASK", "r²SCAN"]}, "lowest_held_charges_as_the_Fermi_level_rises_through_that_gap": {"bare": {"HSE06": ["+2", "+1", "0", "−2", "−3"], "HISS": ["+2", "+1", "−1", "−2", "−3"], "TASK": ["+2", "+1", "−2", "−3"], "r²SCAN": ["+2", "+1", "−2", "−3"]}, "passivated": {"HSE06": ["+3", "0", "−1", "−2", "−3"], "HISS": ["+3", "0", "−1", "−2", "−3"], "TASK": ["+3", "0", "−1", "−2", "−3"], "r²SCAN": ["+3", "0", "−1", "−2", "−3"]}}, "charge_transition_levels_eV": {"bare": {"+2/+1": {"HSE06": 1.17, "HISS": 1.38, "TASK": 0.52, "r²SCAN": 0.62}, "+1/0": {"HSE06": 2.22, "HISS": 2.69, "TASK": 1.98, "r²SCAN": 1.85}, "+1/−2": {"HSE06": 2.27, "HISS": 2.6, "TASK": 1.68, "r²SCAN": 1.71}, "0/−1, which are never the lowest together in HSE06": {"HSE06": 2.51, "HISS": 2.48, "TASK": 1.4, "r²SCAN": 1.61}, "0/−2": {"HSE06": 2.29, "HISS": 2.56, "TASK": 1.53, "r²SCAN": 1.64}, "−1/−2, which are never the lowest together in HSE06": {"HSE06": 2.06, "HISS": 2.63, "TASK": 1.66, "r²SCAN": 1.67}, "−2/−3": {"HSE06": 2.83, "HISS": 3.25, "TASK": 2.47, "r²SCAN": 2.46}, "−3/−4": {"HSE06": 3.45, "HISS": 3.98, "TASK": 3.09, "r²SCAN": 3.05}}, "passivated": {"+3/+2, which are never the lowest together in HSE06": {"HSE06": 1.14, "HISS": 1.31, "TASK": 0.87, "r²SCAN": 0.74}, "+3/0": {"HSE06": 0.98, "HISS": 1.17, "TASK": 0.42, "r²SCAN": 0.52}, "+2/+1, which are never the lowest together in HSE06": {"HSE06": 1.24, "HISS": 1.28, "TASK": 0.16, "r²SCAN": 0.54}, "+1/0, which are never the lowest together in HSE06": {"HSE06": 0.57, "HISS": 0.92, "TASK": 0.23, "r²SCAN": 0.29}, "0/−1": {"HSE06": 1.77, "HISS": 2.08, "TASK": 0.75, "r²SCAN": 1.0}, "−1/−2": {"HSE06": 1.88, "HISS": 2.38, "TASK": 1.51, "r²SCAN": 1.48}, "−2/−3": {"HSE06": 2.69, "HISS": 3.16, "TASK": 2.34, "r²SCAN": 2.33}}}, "agreement_of_the_functionals": {"spread_of_the_binding_energy_at_mid-gap": "0.45 eV, or 16% of HSE06's binding energy", "all_give_the_reaction_with_the_elements_one_sign": true}, "bare_at_mid-gap_in_HSE06": [{"charge": "+1", "net_spin_moment_mu_B": 1, "atoms": [{"atom": "O222", "bonds_angstrom": {"Si148": 1.763, "Si179": 1.787, "Si176": 1.869}, "bond_angles_degrees": [113.0, 116.7, 119.0], "iao_charge": -0.79, "iao_charge_in_the_clean_stack": -0.9}, {"atom": "C163", "bonds_angstrom": {"C164": 1.551, "C161": 1.595, "Si194": 2.028}, "bond_angles_degrees": [102.2, 117.4, 140.4], "iao_charge": -0.28, "iao_charge_in_the_clean_stack": -1.07}, {"atom": "C161", "bonds_angstrom": {"C163": 1.595, "Si173": 1.908, "Si174": 1.943, "Si146": 2.004}, "bond_angles_degrees": [99.9, 104.9, 105.0, 106.6, 116.9, 121.8], "iao_charge": -0.74, "iao_charge_in_the_clean_stack": -1.08}, {"atom": "C164", "bonds_angstrom": {"C163": 1.551, "Si149": 1.896, "Si180": 1.906, "Si169": 1.908}, "bond_angles_degrees": [102.0, 105.0, 106.8, 110.9, 111.2, 120.3], "iao_charge": -0.79, "iao_charge_in_the_clean_stack": -1.1}, {"atom": "Si148", "bonds_angstrom": {"O222": 1.763, "C134": 1.841, "C130": 1.842, "C135": 1.859}, "bond_angles_degrees": [99.5, 108.9, 110.0, 110.0, 112.5, 115.3], "iao_charge": 1.24, "iao_charge_in_the_clean_stack": 1.07}, {"atom": "Si176", "bonds_angstrom": {"C160": 1.797, "O222": 1.869, "C158": 1.886, "C181": 1.957}, "bond_angles_degrees": [76.6, 100.4, 102.6, 113.3, 124.5, 130.0], "iao_charge": 1.14, "iao_charge_in_the_clean_stack": 0.99}, {"atom": "Si179", "bonds_angstrom": {"O277": 1.605, "O222": 1.787, "C153": 1.825, "C165": 1.864}, "bond_angles_degrees": [92.3, 99.8, 110.4, 115.1, 117.5, 119.4], "iao_charge": 1.42, "iao_charge_in_the_clean_stack": 1.27}, {"atom": "Si194", "bonds_angstrom": {"O229": 1.598, "O234": 1.646, "O277": 1.657, "C163": 2.028}, "bond_angles_degrees": [97.1, 99.1, 106.1, 107.9, 109.3, 135.0], "iao_charge": 1.59, "iao_charge_in_the_clean_stack": 1.8}], "distances_across_the_defect_angstrom": {"C163–C164": 1.55, "C163–C161": 1.6, "C161–C164": 2.69, "O222–C163": 2.82, "O222–C161": 3.29, "O222–C164": 3.46}, "new_bonds_angstrom": {"Si148–O222": 1.76, "C161–C163": 1.6, "C163–C164": 1.55, "C163–Si194": 2.03, "Si176–O222": 1.87, "Si179–O222": 1.79}, "broken_bonds_angstrom": {"Si148–C163": 3.63, "C163–Si176": 3.84, "C163–Si179": 3.4, "Si194–O222": 3.19}, "largest_move_of_a_host_atom_angstrom": {"within 5 Å": 3.23, "beyond": 0.8}, "hirshfeld_spins": {"C163": 0.55}, "hyperfine_couplings_MHz": [{"atom": "C163", "isotope": "C-13", "isotropic": 109.9, "principal_values": [42.0, 43.3, 244.6]}, {"atom": "Si169", "isotope": "Si-29", "isotropic": -72.6, "principal_values": [-85.2, -66.7, -65.9]}, {"atom": "Si174", "isotope": "Si-29", "isotropic": -65.7, "principal_values": [-75.3, -61.3, -60.6]}, {"atom": "Si194", "isotope": "Si-29", "isotropic": 53.1, "principal_values": [48.2, 52.5, 58.6]}], "localised_orbitals": [{"eV": 0.21, "spin": "up", "filling": 1.0, "share_on_the_near_atoms": 0.82, "largest_shares": {"C163": 0.42, "C164": 0.09, "C161": 0.07}}, {"eV": 2.51, "spin": "down", "filling": 0.0, "share_on_the_near_atoms": 0.73, "largest_shares": {"C163": 0.35}}], "included_correction_for_periodic_images_eV": 0.1}], "passivated_in_HSE06": [{"charge": "+3", "net_spin_moment_mu_B": 0, "atoms": [{"atom": "H283", "bonds_angstrom": {"O190": 0.973}, "iao_charge": 0.41}, {"atom": "O222", "bonds_angstrom": {"C163": 1.304, "Si194": 1.756}, "bond_angles_degrees": [128.0], "iao_charge": -0.5, "iao_charge_in_the_clean_stack": -0.9}, {"atom": "C163", "bonds_angstrom": {"O222": 1.304, "C164": 1.498, "C161": 1.509}, "bond_angles_degrees": [116.1, 118.6, 125.1], "iao_charge": 0.42, "iao_charge_in_the_clean_stack": -1.07}, {"atom": "C161", "bonds_angstrom": {"C163": 1.509, "Si173": 1.95, "Si174": 1.968, "Si146": 1.991}, "bond_angles_degrees": [102.6, 104.5, 105.5, 107.1, 115.1, 121.0], "iao_charge": -0.77, "iao_charge_in_the_clean_stack": -1.08}, {"atom": "C164", "bonds_angstrom": {"C163": 1.498, "Si149": 1.936, "Si180": 1.953, "Si169": 1.958}, "bond_angles_degrees": [102.5, 103.9, 105.3, 108.4, 117.1, 118.7], "iao_charge": -0.8, "iao_charge_in_the_clean_stack": -1.1}, {"atom": "Si148", "bonds_angstrom": {"O277": 1.829, "C134": 1.834, "C130": 1.844, "C135": 1.856}, "bond_angles_degrees": [100.8, 108.4, 109.4, 110.2, 112.5, 115.0], "iao_charge": 1.22, "iao_charge_in_the_clean_stack": 1.07}, {"atom": "Si176", "bonds_angstrom": {"C160": 1.797, "O277": 1.861, "C158": 1.882, "C181": 1.963}, "bond_angles_degrees": [76.7, 102.3, 103.3, 113.2, 122.9, 130.1], "iao_charge": 1.13, "iao_charge_in_the_clean_stack": 0.99}, {"atom": "Si179", "bonds_angstrom": {"O277": 1.8, "C153": 1.856, "C165": 1.883, "Si194": 2.353}, "bond_angles_degrees": [90.3, 96.3, 98.3, 112.3, 116.0, 143.7], "iao_charge": 0.88, "iao_charge_in_the_clean_stack": 1.27}], "distances_across_the_defect_angstrom": {"O222–C163": 1.3, "C163–C164": 1.5, "C163–C161": 1.51, "O222–C161": 2.39, "O222–C164": 2.41, "C161–C164": 2.67}, "new_bonds_angstrom": {"Si148–O277": 1.83, "C161–C163": 1.51, "C163–C164": 1.5, "C163–O222": 1.3, "Si176–O277": 1.86, "Si179–Si194": 2.35, "O190–H283": 0.97, "H191–O279": 1.06}, "broken_bonds_angstrom": {"Si148–C163": 3.53, "C163–Si176": 3.83, "C163–Si179": 3.44, "O190–H191": 1.45, "Si194–O277": 3.12}, "largest_move_of_a_host_atom_angstrom": {"within 5 Å": 2.93, "beyond": 0.28}, "localised_orbitals": [{"eV": 1.25, "spin": "both", "filling": 0.0, "share_on_the_near_atoms": 0.67, "largest_shares": {"C163": 0.36, "O222": 0.11, "C164": 0.06, "C161": 0.06}}], "included_correction_for_periodic_images_eV": 1.0}, {"charge": "+2", "net_spin_moment_mu_B": 1, "atoms": [{"atom": "H283", "bonds_angstrom": {"O190": 0.971}, "iao_charge": 0.41}, {"atom": "O222", "bonds_angstrom": {"C163": 1.38, "Si194": 1.674}, "bond_angles_degrees": [125.9], "iao_charge": -0.61, "iao_charge_in_the_clean_stack": -0.9}, {"atom": "C163", "bonds_angstrom": {"O222": 1.38, "C164": 1.533, "C161": 1.538}, "bond_angles_degrees": [115.5, 117.7, 126.1], "iao_charge": 0.15, "iao_charge_in_the_clean_stack": -1.07}, {"atom": "C161", "bonds_angstrom": {"C163": 1.538, "Si173": 1.912, "Si174": 1.915, "Si146": 1.953}, "bond_angles_degrees": [102.4, 105.5, 105.9, 108.6, 113.3, 120.5], "iao_charge": -0.77, "iao_charge_in_the_clean_stack": -1.08}, {"atom": "C164", "bonds_angstrom": {"C163": 1.533, "Si169": 1.897, "Si149": 1.904, "Si180": 1.917}, "bond_angles_degrees": [103.0, 103.6, 107.0, 110.0, 114.8, 118.2], "iao_charge": -0.81, "iao_charge_in_the_clean_stack": -1.1}, {"atom": "Si148", "bonds_angstrom": {"O277": 1.81, "C134": 1.842, "C130": 1.845, "C135": 1.857}, "bond_angles_degrees": [100.4, 109.4, 110.0, 110.7, 111.7, 114.2], "iao_charge": 1.22, "iao_charge_in_the_clean_stack": 1.07}, {"atom": "Si176", "bonds_angstrom": {"C160": 1.8, "O277": 1.837, "C158": 1.882, "C181": 1.965}, "bond_angles_degrees": [76.5, 101.9, 104.1, 113.1, 122.7, 129.7], "iao_charge": 1.14, "iao_charge_in_the_clean_stack": 0.99}, {"atom": "Si179", "bonds_angstrom": {"O277": 1.809, "C153": 1.866, "C165": 1.885, "Si194": 2.351}, "bond_angles_degrees": [91.2, 95.9, 96.9, 111.5, 115.8, 145.4], "iao_charge": 0.85, "iao_charge_in_the_clean_stack": 1.27}], "distances_across_the_defect_angstrom": {"O222–C163": 1.38, "C163–C164": 1.53, "C163–C161": 1.54, "O222–C161": 2.47, "O222–C164": 2.49, "C161–C164": 2.74}, "new_bonds_angstrom": {"Si148–O277": 1.81, "C161–C163": 1.54, "C163–C164": 1.53, "C163–O222": 1.38, "Si176–O277": 1.84, "Si179–Si194": 2.35, "O190–H283": 0.97, "H191–O279": 1.04}, "broken_bonds_angstrom": {"Si148–C163": 3.5, "C163–Si176": 3.83, "C163–Si179": 3.44, "O190–H191": 1.5, "Si194–O277": 3.11}, "largest_move_of_a_host_atom_angstrom": {"within 5 Å": 2.93, "beyond": 0.29}, "hirshfeld_spins": {"C163": 0.47, "O222": 0.11}, "hyperfine_couplings_MHz": [{"atom": "C163", "isotope": "C-13", "isotropic": 103.2, "principal_values": [33.7, 35.1, 240.9]}, {"atom": "Si174", "isotope": "Si-29", "isotropic": -78.7, "principal_values": [-88.6, -74.2, -73.3]}, {"atom": "Si169", "isotope": "Si-29", "isotropic": -72.4, "principal_values": [-82.0, -68.1, -67.2]}, {"atom": "O222", "isotope": "O-17", "isotropic": -12.1, "principal_values": [-45.5, 3.4, 5.7]}], "localised_orbitals": [{"eV": 0.73, "spin": "up", "filling": 1.0, "share_on_the_near_atoms": 0.72, "largest_shares": {"C163": 0.4, "O222": 0.11, "C164": 0.07, "C161": 0.06}}], "included_correction_for_periodic_images_eV": 0.48}, {"charge": "+1", "net_spin_moment_mu_B": 0, "atoms": [{"atom": "H283", "bonds_angstrom": {"C161": 1.095}, "iao_charge": 0.21}, {"atom": "O222", "bonds_angstrom": {"C163": 1.367, "Si176": 1.665}, "bond_angles_degrees": [112.1], "iao_charge": -0.56, "iao_charge_in_the_clean_stack": -0.9}, {"atom": "C163", "bonds_angstrom": {"O222": 1.367, "Si179": 1.823, "Si148": 1.9}, "bond_angles_degrees": [102.9, 115.0, 131.8], "iao_charge": -0.38, "iao_charge_in_the_clean_stack": -1.07}, {"atom": "C161", "bonds_angstrom": {"H283": 1.095, "Si173": 1.851, "Si174": 1.861, "Si146": 1.894}, "bond_angles_degrees": [106.4, 106.9, 108.3, 109.7, 112.3, 113.1], "iao_charge": -1.02, "iao_charge_in_the_clean_stack": -1.08}, {"atom": "C164", "bonds_angstrom": {"Si180": 1.819, "Si169": 1.857, "Si149": 1.862}, "bond_angles_degrees": [112.6, 113.0, 115.3], "iao_charge": -0.9, "iao_charge_in_the_clean_stack": -1.1}, {"atom": "Si176", "bonds_angstrom": {"O222": 1.665, "C160": 1.82, "C158": 1.904, "C181": 1.946}, "bond_angles_degrees": [76.5, 99.0, 108.3, 112.3, 123.2, 138.9], "iao_charge": 1.21, "iao_charge_in_the_clean_stack": 0.99}, {"atom": "Si194", "bonds_angstrom": {"O229": 1.585, "O277": 1.602, "O234": 1.61, "O225": 1.789}, "bond_angles_degrees": [100.4, 103.3, 105.3, 113.6, 114.9, 119.1], "iao_charge": 1.81, "iao_charge_in_the_clean_stack": 1.8}], "distances_across_the_defect_angstrom": {"O222–C163": 1.37, "C163–C164": 3.06, "O222–C161": 3.13, "C163–C161": 3.27, "C161–C164": 3.32, "O222–C164": 3.79}, "new_bonds_angstrom": {"C161–H283": 1.1, "C163–O222": 1.37, "Si176–O222": 1.66, "Si194–O225": 1.79}, "broken_bonds_angstrom": {"C163–Si176": 2.52, "Si194–O222": 4.02}, "largest_move_of_a_host_atom_angstrom": {"within 5 Å": 2.24, "beyond": 0.46}, "hirshfeld_spins": {"C164": 0.49, "C163": -0.44, "O222": -0.11}, "localised_orbitals": [{"eV": -0.32, "spin": "down", "filling": 1.0, "share_on_the_near_atoms": 0.65, "largest_shares": {"C163": 0.35, "O222": 0.11, "C164": 0.07}}, {"eV": 1.72, "spin": "down", "filling": 0.0, "share_on_the_near_atoms": 0.79, "largest_shares": {"C164": 0.48, "C163": 0.1}}, {"eV": 2.41, "spin": "up", "filling": 0.0, "share_on_the_near_atoms": 0.77, "largest_shares": {"C163": 0.47, "O222": 0.1}}], "included_correction_for_periodic_images_eV": 0.12}, {"charge": "0", "net_spin_moment_mu_B": 1, "atoms": [{"atom": "H283", "bonds_angstrom": {"C161": 1.096}, "iao_charge": 0.22}, {"atom": "O222", "bonds_angstrom": {"C163": 1.499, "Si194": 1.698}, "bond_angles_degrees": [118.4], "iao_charge": -0.67, "iao_charge_in_the_clean_stack": -0.9}, {"atom": "C163", "bonds_angstrom": {"O222": 1.499, "Si179": 1.853, "Si176": 1.904, "Si148": 2.032}, "bond_angles_degrees": [95.2, 103.0, 103.4, 111.1, 115.9, 128.5], "iao_charge": -0.57, "iao_charge_in_the_clean_stack": -1.07}, {"atom": "C161", "bonds_angstrom": {"H283": 1.096, "Si173": 1.848, "Si174": 1.862, "Si146": 1.883}, "bond_angles_degrees": [106.6, 106.6, 108.0, 109.3, 112.9, 113.0], "iao_charge": -1.03, "iao_charge_in_the_clean_stack": -1.08}, {"atom": "C164", "bonds_angstrom": {"Si149": 1.83, "Si180": 1.83, "Si169": 1.835}, "bond_angles_degrees": [114.5, 116.7, 117.7], "iao_charge": -0.88, "iao_charge_in_the_clean_stack": -1.1}], "distances_across_the_defect_angstrom": {"O222–C163": 1.5, "O222–C164": 2.83, "O222–C161": 2.95, "C161–C164": 3.35, "C163–C161": 3.37, "C163–C164": 3.49}, "new_bonds_angstrom": {"C161–H283": 1.1, "C163–O222": 1.5}, "largest_move_of_a_host_atom_angstrom": {"within 5 Å": 1.21, "beyond": 0.39}, "hirshfeld_spins": {"C164": 0.59}, "hyperfine_couplings_MHz": [{"atom": "C164", "isotope": "C-13", "isotropic": 94.3, "principal_values": [28.1, 28.1, 226.8]}, {"atom": "Si169", "isotope": "Si-29", "isotropic": 36.9, "principal_values": [34.2, 37.2, 39.1]}, {"atom": "Si149", "isotope": "Si-29", "isotropic": 34.3, "principal_values": [33.4, 33.6, 35.9]}, {"atom": "Si180", "isotope": "Si-29", "isotropic": 34.4, "principal_values": [32.9, 34.5, 35.8]}], "localised_orbitals": [{"eV": 2.43, "spin": "down", "filling": 0.0, "share_on_the_near_atoms": 0.76, "largest_shares": {"C164": 0.52}}], "included_correction_for_periodic_images_eV": 0.0, "near_atoms_angstrom": {"H283": [-0.44, -0.06, -0.13], "O222": [1.26, -0.36, 0.75], "C161": [-1.41, -0.4, -0.51], "C163": [1.85, -1.24, -0.31], "C164": [0.84, 2.08, -0.63], "Si173": [-1.64, -2.14, 0.08], "Si146": [-1.34, -0.38, -2.39], "Si174": [-2.69, 0.77, 0.18], "Si194": [2.29, 0.27, 1.95], "Si148": [1.65, -1.1, -2.33], "Si169": [-0.5, 3.09, 0.14], "Si149": [0.79, 1.85, -2.44], "O257": [-1.42, -2.25, 1.71], "C162": [-2.2, 2.53, -0.44], "Si180": [2.51, 2.28, 0.08], "Si176": [1.48, -3.07, 0.03], "C132": [-0.91, 1.34, -3.03], "O241": [-2.9, 0.49, 1.81], "O234": [2.39, 1.87, 1.67], "Si179": [3.6, -0.7, -0.02]}}, {"charge": "−1", "net_spin_moment_mu_B": 0, "atoms": [{"atom": "H283", "bonds_angstrom": {"C163": 1.097}, "iao_charge": 0.2}, {"atom": "O222", "bonds_angstrom": {"Si194": 1.593, "Si218": 1.831}, "bond_angles_degrees": [125.7], "iao_charge": -0.95, "iao_charge_in_the_clean_stack": -0.9}, {"atom": "C163", "bonds_angstrom": {"H283": 1.097, "Si179": 1.847, "Si148": 1.872, "Si176": 1.884}, "bond_angles_degrees": [107.3, 108.9, 109.2, 109.4, 110.8, 111.3], "iao_charge": -1.0, "iao_charge_in_the_clean_stack": -1.07}, {"atom": "C161", "bonds_angstrom": {"Si173": 1.839, "Si174": 1.855, "Si146": 1.86}, "bond_angles_degrees": [112.6, 115.4, 117.0], "iao_charge_in_the_clean_stack": -1.08}, {"atom": "C164", "bonds_angstrom": {"Si169": 1.845, "Si149": 1.848, "Si180": 1.848}, "bond_angles_degrees": [114.8, 115.2, 116.3], "iao_charge": -0.87, "iao_charge_in_the_clean_stack": -1.1}], "distances_across_the_defect_angstrom": {"C163–C161": 3.33, "C161–C164": 3.42, "C163–C164": 3.44, "O222–C164": 3.86, "O222–C163": 3.88, "O222–C161": 4.13}, "new_bonds_angstrom": {"C163–H283": 1.1, "Si218–O222": 1.83}, "largest_move_of_a_host_atom_angstrom": {"within 5 Å": 1.1, "beyond": 0.41}, "hirshfeld_spins": {"C164": 0.58, "C161": -0.58}, "localised_orbitals": [{"eV": 2.39, "spin": "up", "filling": 0.0, "share_on_the_near_atoms": 0.76, "largest_shares": {"C161": 0.53}}, {"eV": 2.44, "spin": "down", "filling": 0.0, "share_on_the_near_atoms": 0.77, "largest_shares": {"C164": 0.54}}], "included_correction_for_periodic_images_eV": 0.05}, {"charge": "−2", "net_spin_moment_mu_B": 1, "atoms": [{"atom": "H283", "bonds_angstrom": {"C164": 1.102}, "iao_charge": 0.22}, {"atom": "O222", "bonds_angstrom": {"Si194": 1.593, "Si218": 1.805}, "bond_angles_degrees": [127.3], "iao_charge": -0.95, "iao_charge_in_the_clean_stack": -0.9}, {"atom": "C163", "bonds_angstrom": {"Si179": 1.821, "Si148": 1.834, "Si176": 1.848}, "bond_angles_degrees": [112.8, 114.5, 114.7], "iao_charge": -0.89, "iao_charge_in_the_clean_stack": -1.07}, {"atom": "C161", "bonds_angstrom": {"Si173": 1.786, "Si146": 1.803, "Si174": 1.812}, "bond_angles_degrees": [110.6, 112.1, 113.4], "iao_charge_in_the_clean_stack": -1.08}, {"atom": "C164", "bonds_angstrom": {"H283": 1.102, "Si180": 1.85, "Si169": 1.858, "Si149": 1.867}, "bond_angles_degrees": [105.2, 105.5, 109.0, 111.8, 112.4, 112.4], "iao_charge": -1.05, "iao_charge_in_the_clean_stack": -1.1}], "distances_across_the_defect_angstrom": {"C161–C164": 3.23, "C163–C161": 3.31, "C163–C164": 3.43, "O222–C164": 3.76, "O222–C163": 4.0, "O222–C161": 4.06}, "new_bonds_angstrom": {"C164–H283": 1.1, "Si218–O222": 1.81}, "largest_move_of_a_host_atom_angstrom": {"within 5 Å": 1.13, "beyond": 0.41}, "hirshfeld_spins": {"C163": 0.54, "C161": 0.09}, "hyperfine_couplings_MHz": [{"atom": "C163", "isotope": "C-13", "isotropic": 125.5, "principal_values": [65.9, 66.6, 244.1]}, {"atom": "C161", "isotope": "C-13", "isotropic": 47.4, "principal_values": [37.3, 37.5, 67.4]}, {"atom": "Si176", "isotope": "Si-29", "isotropic": 32.4, "principal_values": [31.1, 31.3, 34.9]}, {"atom": "Si179", "isotope": "Si-29", "isotropic": 31.5, "principal_values": [29.0, 31.8, 33.6]}], "localised_orbitals": [{"eV": 0.57, "spin": "up", "filling": 1.0, "share_on_the_near_atoms": 0.43, "largest_shares": {"C163": 0.25, "C160": 0.1, "C161": 0.06, "C153": 0.04}}, {"eV": 1.45, "spin": "up", "filling": 1.0, "share_on_the_near_atoms": 0.73, "largest_shares": {"C161": 0.47, "C163": 0.07}}, {"eV": 1.51, "spin": "down", "filling": 1.0, "share_on_the_near_atoms": 0.74, "largest_shares": {"C161": 0.46}}, {"eV": 3.16, "spin": "down", "filling": 0.0, "share_on_the_near_atoms": 0.71, "largest_shares": {"C163": 0.47, "C161": 0.08}}], "included_correction_for_periodic_images_eV": 0.38}, {"charge": "−3", "net_spin_moment_mu_B": 0, "atoms": [{"atom": "H283", "bonds_angstrom": {"C163": 1.102}, "iao_charge": 0.24}, {"atom": "O222", "bonds_angstrom": {"Si194": 1.597, "Si218": 1.785}, "bond_angles_degrees": [128.6], "iao_charge": -0.94, "iao_charge_in_the_clean_stack": -0.9}, {"atom": "C163", "bonds_angstrom": {"H283": 1.102, "Si179": 1.834, "Si148": 1.86, "Si176": 1.87}, "bond_angles_degrees": [105.3, 108.6, 109.5, 110.1, 111.1, 112.1], "iao_charge": -1.02, "iao_charge_in_the_clean_stack": -1.07}, {"atom": "C161", "bonds_angstrom": {"Si173": 1.77, "Si146": 1.787, "Si174": 1.791}, "bond_angles_degrees": [111.3, 113.3, 113.8], "iao_charge": -1.23, "iao_charge_in_the_clean_stack": -1.08}, {"atom": "C164", "bonds_angstrom": {"Si180": 1.776, "Si149": 1.78, "Si169": 1.787}, "bond_angles_degrees": [112.6, 112.8, 113.6], "iao_charge": -1.24, "iao_charge_in_the_clean_stack": -1.1}], "distances_across_the_defect_angstrom": {"C163–C161": 3.26, "C161–C164": 3.28, "C163–C164": 3.36, "O222–C164": 3.8, "O222–C163": 3.92, "O222–C161": 4.1}, "new_bonds_angstrom": {"C163–H283": 1.1, "Si218–O222": 1.78}, "largest_move_of_a_host_atom_angstrom": {"within 5 Å": 1.14, "beyond": 0.41}, "localised_orbitals": [{"eV": 1.84, "spin": "both", "filling": 1.0, "share_on_the_near_atoms": 0.72, "largest_shares": {"C161": 0.25, "C164": 0.24, "H283": 0.05}}, {"eV": 2.52, "spin": "both", "filling": 1.0, "share_on_the_near_atoms": 0.76, "largest_shares": {"C164": 0.3, "C161": 0.28}}], "included_correction_for_periodic_images_eV": 0.92}], "hydrogen's_vibrations_in_r²SCAN": {"charge": "0", "stretches_with_only_that_bond's_atoms_moving_per_cm": [{"bond": "C161–H283", "length_angstrom": 1.096, "with_H": {"harmonic": 3006, "anharmonic_fundamental": 2861}, "with_D": {"harmonic": 2207, "anharmonic_fundamental": 2129}}], "harmonic_modes_of_its_H_with_all_other_atoms_held_per_cm": [913, 994, 2902], "their_zero_point_energy_eV": {"H": 0.298, "D": 0.211}}, "higher_forms_with_the_passivant": {"charge +3": {"r²SCAN": [{"eV_higher": 0.29, "net_spin_moment_mu_B": 0, "new_bonds_angstrom": {"Si148–O277": 1.84, "C161–C163": 1.51, "C163–C164": 1.5, "C163–O222": 1.32, "Si176–O277": 1.87, "Si179–Si194": 2.36, "O190–H283": 0.99}, "broken_bonds_angstrom": {"Si148–C163": 3.53, "C163–Si176": 3.83, "C163–Si179": 3.43, "Si194–O277": 3.12}}, {"eV_higher": 0.99, "net_spin_moment_mu_B": 0, "new_bonds_angstrom": {"Si148–O277": 1.84, "C161–C163": 1.51, "C163–C164": 1.49, "C163–O222": 1.32, "Si176–O277": 1.86, "Si179–Si194": 2.36, "O257–H283": 1.01}, "broken_bonds_angstrom": {"Si148–C163": 3.53, "C163–Si176": 3.84, "C163–Si179": 3.43, "Si194–O277": 3.13}}, {"eV_higher": 1.11, "net_spin_moment_mu_B": 0, "new_bonds_angstrom": {"Si148–O277": 1.83, "C161–C163": 1.5, "C163–C164": 1.52, "C163–O222": 1.31, "Si176–O277": 1.87, "Si179–Si194": 2.36, "O253–H283": 1.02}, "broken_bonds_angstrom": {"Si148–C163": 3.55, "C163–Si176": 3.83, "C163–Si179": 3.45, "Si194–O277": 3.12}}, {"eV_higher": 1.2, "net_spin_moment_mu_B": 0, "new_bonds_angstrom": {"Si148–O277": 1.83, "C161–C163": 1.53, "C163–C164": 1.49, "C163–O222": 1.31, "Si176–O277": 1.88, "Si179–Si194": 2.36, "O241–H283": 0.99}, "broken_bonds_angstrom": {"Si148–C163": 3.54, "C163–Si176": 3.84, "C163–Si179": 3.43, "Si194–O277": 3.13}}]}, "charge +2": {"HSE06": [{"eV_higher": 0.23, "net_spin_moment_mu_B": 1, "new_bonds_angstrom": {"Si148–O222": 1.78, "C161–C163": 1.59, "C163–C164": 1.55, "C163–Si194": 1.98, "Si176–O222": 1.88, "Si179–O222": 1.77, "O234–H283": 0.98}, "broken_bonds_angstrom": {"Si148–C163": 3.64, "C163–Si176": 3.84, "C163–Si179": 3.4, "Si194–O222": 3.14}}], "r²SCAN": [{"eV_higher": 0.06, "net_spin_moment_mu_B": 1, "new_bonds_angstrom": {"Si148–O222": 1.78, "C161–C163": 1.59, "C163–C164": 1.56, "C163–Si194": 1.98, "Si176–O222": 1.89, "Si179–O222": 1.78, "O234–H283": 0.98}, "broken_bonds_angstrom": {"Si148–C163": 3.64, "C163–Si176": 3.83, "C163–Si179": 3.39, "Si194–O222": 3.14}}, {"eV_higher": 0.44, "net_spin_moment_mu_B": 1, "new_bonds_angstrom": {"Si148–O222": 1.78, "C161–C163": 1.6, "C163–C164": 1.56, "C163–Si194": 2.02, "Si176–O222": 1.88, "Si179–O222": 1.78, "O250–H283": 0.99}, "broken_bonds_angstrom": {"Si148–C163": 3.62, "C163–Si176": 3.84, "C163–Si179": 3.41, "Si194–O222": 3.14}}, {"eV_higher": 0.48, "net_spin_moment_mu_B": 1, "new_bonds_angstrom": {"Si148–O222": 1.78, "C161–C163": 1.6, "C163–C164": 1.56, "C163–Si194": 2.04, "Si176–O222": 1.87, "Si179–O222": 1.79, "O257–H283": 1.01}, "broken_bonds_angstrom": {"Si148–C163": 3.64, "C163–Si176": 3.83, "C163–Si179": 3.4, "Si194–O222": 3.19}}, {"eV_higher": 0.63, "net_spin_moment_mu_B": 1, "new_bonds_angstrom": {"Si148–O222": 1.81, "C161–C163": 1.59, "C163–C164": 1.55, "C163–Si194": 1.98, "Si176–O222": 1.92, "Si179–O222": 1.74, "O277–H283": 0.97}, "broken_bonds_angstrom": {"Si148–C163": 3.63, "C163–Si176": 3.87, "C163–Si179": 3.45, "Si194–O222": 3.26}}, {"eV_higher": 0.88, "net_spin_moment_mu_B": 1, "new_bonds_angstrom": {"C161–H283": 1.1, "C163–O222": 1.31, "Si176–O222": 1.72, "Si194–O225": 1.79}, "broken_bonds_angstrom": {"C163–Si176": 2.45, "Si194–O222": 4.02}}]}, "charge +1": {"r²SCAN": [{"eV_higher": 0.63, "net_spin_moment_mu_B": 0, "new_bonds_angstrom": {"C161–H283": 1.09, "C163–O222": 1.53}}, {"eV_higher": 0.72, "net_spin_moment_mu_B": 0, "new_bonds_angstrom": {"C161–H283": 1.09, "C164–O222": 1.56}}, {"eV_higher": 0.91, "net_spin_moment_mu_B": 0, "new_bonds_angstrom": {"C163–O222": 1.54, "C164–H283": 1.1}}, {"eV_higher": 1.05, "net_spin_moment_mu_B": 0, "new_bonds_angstrom": {"O222–H283": 0.96}}, {"eV_higher": 1.24, "net_spin_moment_mu_B": 0, "new_bonds_angstrom": {"C163–H283": 1.09, "C164–O222": 1.55}}, {"eV_higher": 1.65, "net_spin_moment_mu_B": 0, "new_bonds_angstrom": {"Si148–O277": 1.8, "C161–C163": 1.59, "C163–C164": 1.59, "C163–O222": 1.46, "Si176–O277": 1.85, "Si179–Si194": 2.37, "O190–H283": 0.97, "H191–O279": 1.03}, "broken_bonds_angstrom": {"Si148–C163": 3.85, "C163–Si176": 4.1, "C163–Si179": 3.72, "O190–H191": 1.54, "Si194–O277": 3.13}}]}, "charge 0": {"r²SCAN": [{"eV_higher": 0.15, "net_spin_moment_mu_B": 1, "new_bonds_angstrom": {"C163–O222": 1.53, "C164–H283": 1.1}}, {"eV_higher": 0.25, "net_spin_moment_mu_B": 1, "new_bonds_angstrom": {"O222–H283": 0.96}}, {"eV_higher": 0.28, "net_spin_moment_mu_B": 1, "new_bonds_angstrom": {"O222–H283": 0.96}}, {"eV_higher": 0.35, "net_spin_moment_mu_B": 1, "new_bonds_angstrom": {"C161–H283": 1.1, "C164–O222": 1.55}}, {"eV_higher": 0.5, "net_spin_moment_mu_B": 1, "new_bonds_angstrom": {"C163–H283": 1.09, "C164–O222": 1.55}}, {"eV_higher": 0.72, "net_spin_moment_mu_B": 1, "new_bonds_angstrom": {"C161–H283": 1.1, "C163–O222": 1.4, "Si176–O222": 1.65, "Si194–O225": 1.79}, "broken_bonds_angstrom": {"C163–Si176": 2.48, "Si194–O222": 4.02}}]}, "charge −1": {"HSE06": [{"eV_higher": 0.07, "net_spin_moment_mu_B": 2, "new_bonds_angstrom": {"C164–H283": 1.1, "Si218–O222": 1.83}}], "r²SCAN": [{"eV_higher": 0.07, "net_spin_moment_mu_B": 2, "new_bonds_angstrom": {"C164–H283": 1.1, "Si218–O222": 1.83}}, {"eV_higher": 0.23, "net_spin_moment_mu_B": 2, "new_bonds_angstrom": {"O222–H283": 0.97}}, {"eV_higher": 0.45, "net_spin_moment_mu_B": 0, "new_bonds_angstrom": {"C164–H283": 1.1, "Si218–O222": 1.83}}, {"eV_higher": 0.54, "net_spin_moment_mu_B": 0, "new_bonds_angstrom": {"C161–H283": 1.09, "Si218–O222": 1.83}}, {"eV_higher": 0.88, "net_spin_moment_mu_B": 0, "new_bonds_angstrom": {"C164–H283": 1.1}}, {"eV_higher": 2.03, "net_spin_moment_mu_B": 2, "new_bonds_angstrom": {"Si218–O222": 1.85, "O234–H283": 1.02}}, {"eV_higher": 2.19, "net_spin_moment_mu_B": 2, "new_bonds_angstrom": {"Si218–O222": 1.82, "O257–H283": 1.02}}, {"eV_higher": 2.26, "net_spin_moment_mu_B": 2, "new_bonds_angstrom": {"Si218–O222": 1.89, "O277–H283": 0.97}}]}, "charge −2": {"r²SCAN": [{"eV_higher": 0.81, "net_spin_moment_mu_B": 1, "new_bonds_angstrom": {"O222–H283": 0.97}}, {"eV_higher": 0.88, "net_spin_moment_mu_B": 1, "new_bonds_angstrom": {"O222–H283": 0.97}}, {"eV_higher": 2.54, "net_spin_moment_mu_B": 1, "new_bonds_angstrom": {"Si218–O222": 1.83, "O234–H283": 1.01}}, {"eV_higher": 2.74, "net_spin_moment_mu_B": 1, "new_bonds_angstrom": {"Si218–O222": 1.81, "O257–H283": 1.0}}]}, "charge −3": {"HSE06": [{"eV_higher": 0.11, "net_spin_moment_mu_B": 0, "new_bonds_angstrom": {"C164–H283": 1.11, "Si218–O222": 1.79}}], "r²SCAN": [{"eV_higher": 0.09, "net_spin_moment_mu_B": 0, "new_bonds_angstrom": {"C161–H283": 1.1, "Si218–O222": 1.79}}, {"eV_higher": 1.15, "net_spin_moment_mu_B": 0, "new_bonds_angstrom": {"O222–H283": 0.98}}, {"eV_higher": 2.85, "net_spin_moment_mu_B": 0, "new_bonds_angstrom": {"Si218–O222": 1.81, "O234–H283": 1.0}}, {"eV_higher": 2.97, "net_spin_moment_mu_B": 0, "new_bonds_angstrom": {"Si218–O222": 1.84, "O277–H283": 0.97}}, {"eV_higher": 3.02, "net_spin_moment_mu_B": 0, "new_bonds_angstrom": {"Si218–O222": 1.85, "O257–H283": 1.01}}]}}, "run_times": ["r²SCAN relaxation in our DFT code, 81 runs (281 to 283 atoms): 48 to 1,312 s each on 16 vCPUs (AMD EPYC, AMD EPYC 9755, Intel Xeon, Intel Xeon 6975P-C, Intel Xeon Platinum 8375C).", "search of the defect's forms with the learned potential PET-MAD, 6 runs (281 to 283 atoms): 305 to 900 s each on 16 vCPUs (AMD EPYC, Intel Xeon).", "r²SCAN single point with a search for lower states in our DFT code, 11 runs (281 to 283 atoms): 88 to 508 s each on 16 vCPUs (AMD EPYC, Intel Xeon).", "r²SCAN rough single points on the proposed forms in our DFT code, 20 runs (281 to 283 atoms): 28 to 308 s each on 16 vCPUs (AMD EPYC, AMD EPYC 9755, Intel Xeon, Intel Xeon Platinum 8488C).", "relaxations with a learned potential, and not DFT, 31 runs (281 to 283 atoms): 4 to 17 s each on one shared H100.", "HSE06 relaxation in our DFT code, 16 runs (281 to 283 atoms): 197 to 2,613 s each on 16 vCPUs (AMD EPYC, Intel Xeon).", "HSE06 single point with a search for lower states in our DFT code, 4 runs (282 to 283 atoms): 28 to 41 s each on one H200.", "HSE06 single point with a search for lower states in our DFT code, 7 runs (281 atoms): 554 to 3,361 s each on 32 vCPUs (AMD EPYC, AMD EPYC 9755, Intel Xeon).", "r²SCAN relaxation in our DFT code, 76 runs (281 to 282 atoms): 11 to 42 s each on one H100.", "r²SCAN single point with a search for lower states in our DFT code, 11 runs (282 atoms): 12 to 23 s each on one H100.", "HSE06 relaxation in our DFT code, 12 runs (282 to 283 atoms): 16 to 37 s each on one H100.", "HSE06 single point with a search for lower states in our DFT code, 7 runs (282 atoms): 31 to 47 s each on one H100.", "HISS single point with a search for lower states in our DFT code, 11 runs (281 to 282 atoms): 44 to 89 s each on one H100.", "HISS single point with a search for lower states in our DFT code (282 atoms): 53 s on one H200.", "HISS single point with a search for lower states in our DFT code, 3 runs (281 atoms): 913 to 2,638 s each on 32 vCPUs (AMD EPYC 9755).", "TASK single point with a search for lower states in our DFT code, 8 runs (281 to 282 atoms): 84 to 1,047 s each on 16 vCPUs (AMD EPYC, AMD EPYC 9755, Intel Xeon).", "TASK single point with a search for lower states in our DFT code, 7 runs (282 atoms): 13 to 22 s each on one H100.", "r²SCAN displacements of hydrogen in our DFT code (282 atoms): 1,025 s on 16 vCPUs (AMD EPYC 9755)."]}